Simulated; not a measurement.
{"formula": "C27H20Br2O3", "space_group": "P1", "property": "electric field gradients and quadrupole couplings", "method": {"name": "r²SCAN+rVV10", "program": "dft", "known_error": "In our tests on 74 crystals, 83 quadrupole couplings of various elements lay typically 10% from the measured ones, and within 25% four times in five, though small ones can be far off."}, "notes": ["The gradients are for atoms at rest. Vzz is the tensor's principal value of largest size. A coupling is the size of eQVzz/h, for the isotope's tabulated quadrupole moment Q (Stone, IAEA, INDC(NDS)-0833, 2021). A site's number counts its element's sites in the structure's order.", "Our tests had no ²H. Where water or a CH₃, NH₃ or NH₄ group turns, a measured coupling is an average, and can be far smaller.", "The remaining notes are on the crystal's structure and ground state.", "In a crystal of molecules, the gap in r²SCAN+rVV10 was typically 35 to 45% narrower than by G₀W₀ in our tests."], "caution": "Some of these results are doubtful; see the notes after them.", "values": {"sites": {"C1": {"Vzz_1e21_V_per_m2": 2.8, "asymmetry": 0.06}, "C2": {"Vzz_1e21_V_per_m2": -1.0, "asymmetry": 0.48}, "C3": {"Vzz_1e21_V_per_m2": 4.53, "asymmetry": 0.03}, "C4": {"Vzz_1e21_V_per_m2": -0.73, "asymmetry": 0.81}, "C5": {"Vzz_1e21_V_per_m2": 2.8, "asymmetry": 0.12}, "C6": {"Vzz_1e21_V_per_m2": 2.44, "asymmetry": 0.49}, "C7": {"Vzz_1e21_V_per_m2": 0.58, "asymmetry": 0.55}, "C8": {"Vzz_1e21_V_per_m2": 5.56, "asymmetry": 0.19}, "C9": {"Vzz_1e21_V_per_m2": 3.34, "asymmetry": 0.07}, "C10": {"Vzz_1e21_V_per_m2": 3.0, "asymmetry": 0.25}, "C11": {"Vzz_1e21_V_per_m2": 1.32, "asymmetry": 0.92}, "C12": {"Vzz_1e21_V_per_m2": 4.71, "asymmetry": 0.05}, "C13": {"Vzz_1e21_V_per_m2": -0.84, "asymmetry": 0.75}, "C14": {"Vzz_1e21_V_per_m2": 3.46, "asymmetry": 0.04}, "C15": {"Vzz_1e21_V_per_m2": 2.9, "asymmetry": 0.33}, "C16": {"Vzz_1e21_V_per_m2": 3.46, "asymmetry": 0.02}, "C17": {"Vzz_1e21_V_per_m2": 3.53, "asymmetry": 0.13}, "C18": {"Vzz_1e21_V_per_m2": 2.82, "asymmetry": 0.29}, "C19": {"Vzz_1e21_V_per_m2": -3.54, "asymmetry": 0.7}, "C20": {"Vzz_1e21_V_per_m2": 2.96, "asymmetry": 0.02}, "C21": {"Vzz_1e21_V_per_m2": 2.69, "asymmetry": 0.2}, "C22": {"Vzz_1e21_V_per_m2": -3.58, "asymmetry": 0.71}, "C23": {"Vzz_1e21_V_per_m2": 2.62, "asymmetry": 0.18}, "C24": {"Vzz_1e21_V_per_m2": 2.62, "asymmetry": 0.4}, "C25": {"Vzz_1e21_V_per_m2": 0.83, "asymmetry": 0.36}, "C26": {"Vzz_1e21_V_per_m2": 2.75, "asymmetry": 0.07}, "C27": {"Vzz_1e21_V_per_m2": 2.67, "asymmetry": 0.24}, "H1": {"Vzz_1e21_V_per_m2": 2.89, "asymmetry": 0.05, "isotope": "2H", "quadrupole_coupling_size_MHz": 0.2, "highest_NQR_line_MHz": 0.153}, "H2": {"Vzz_1e21_V_per_m2": 2.9, "asymmetry": 0.08, "isotope": "2H", "quadrupole_coupling_size_MHz": 0.2, "highest_NQR_line_MHz": 0.154}, "H3": {"Vzz_1e21_V_per_m2": 2.84, "asymmetry": 0.06, "isotope": "2H", "quadrupole_coupling_size_MHz": 0.196, "highest_NQR_line_MHz": 0.15}, "H4": {"Vzz_1e21_V_per_m2": 2.87, "asymmetry": 0.04, "isotope": "2H", "quadrupole_coupling_size_MHz": 0.198, "highest_NQR_line_MHz": 0.151}, "H5": {"Vzz_1e21_V_per_m2": 2.59, "asymmetry": 0.01, "isotope": "2H", "quadrupole_coupling_size_MHz": 0.179, "highest_NQR_line_MHz": 0.134}, "H6": {"Vzz_1e21_V_per_m2": 2.8, "asymmetry": 0.06, "isotope": "2H", "quadrupole_coupling_size_MHz": 0.193, "highest_NQR_line_MHz": 0.148}, "H7": {"Vzz_1e21_V_per_m2": 2.86, "asymmetry": 0.06, "isotope": "2H", "quadrupole_coupling_size_MHz": 0.198, "highest_NQR_line_MHz": 0.151}, "H8": {"Vzz_1e21_V_per_m2": 2.6, "asymmetry": 0.02, "isotope": "2H", "quadrupole_coupling_size_MHz": 0.18, "highest_NQR_line_MHz": 0.136}, "H9": {"Vzz_1e21_V_per_m2": 2.74, "asymmetry": 0.03, "isotope": "2H", "quadrupole_coupling_size_MHz": 0.189, "highest_NQR_line_MHz": 0.144}, "H10": {"Vzz_1e21_V_per_m2": 2.64, "asymmetry": 0.02, "isotope": "2H", "quadrupole_coupling_size_MHz": 0.183, "highest_NQR_line_MHz": 0.138}, "H11": {"Vzz_1e21_V_per_m2": 2.73, "asymmetry": 0.06, "isotope": "2H", "quadrupole_coupling_size_MHz": 0.188, "highest_NQR_line_MHz": 0.144}, "H12": {"Vzz_1e21_V_per_m2": 2.86, "asymmetry": 0.05, "isotope": "2H", "quadrupole_coupling_size_MHz": 0.198, "highest_NQR_line_MHz": 0.151}, "H13": {"Vzz_1e21_V_per_m2": 2.76, "asymmetry": 0.04, "isotope": "2H", "quadrupole_coupling_size_MHz": 0.191, "highest_NQR_line_MHz": 0.145}, "H14": {"Vzz_1e21_V_per_m2": 2.79, "asymmetry": 0.07, "isotope": "2H", "quadrupole_coupling_size_MHz": 0.193, "highest_NQR_line_MHz": 0.148}, "H15": {"Vzz_1e21_V_per_m2": 2.86, "asymmetry": 0.07, "isotope": "2H", "quadrupole_coupling_size_MHz": 0.198, "highest_NQR_line_MHz": 0.152}, "H16": {"Vzz_1e21_V_per_m2": 2.76, "asymmetry": 0.03, "isotope": "2H", "quadrupole_coupling_size_MHz": 0.19, "highest_NQR_line_MHz": 0.144}, "H17": {"Vzz_1e21_V_per_m2": 2.83, "asymmetry": 0.02, "isotope": "2H", "quadrupole_coupling_size_MHz": 0.196, "highest_NQR_line_MHz": 0.148}, "H18": {"Vzz_1e21_V_per_m2": 2.58, "asymmetry": 0.03, "isotope": "2H", "quadrupole_coupling_size_MHz": 0.178, "highest_NQR_line_MHz": 0.135}, "H19": {"Vzz_1e21_V_per_m2": 2.84, "asymmetry": 0.05, "isotope": "2H", "quadrupole_coupling_size_MHz": 0.196, "highest_NQR_line_MHz": 0.15}, "H20": {"Vzz_1e21_V_per_m2": 2.84, "asymmetry": 0.02, "isotope": "2H", "quadrupole_coupling_size_MHz": 0.196, "highest_NQR_line_MHz": 0.148}, "O1": {"Vzz_1e21_V_per_m2": -18.0, "asymmetry": 0.28, "isotope": "17O", "quadrupole_coupling_size_MHz": 11.2, "highest_NQR_line_MHz": 3.3}, "O2": {"Vzz_1e21_V_per_m2": -17.6, "asymmetry": 0.31, "isotope": "17O", "quadrupole_coupling_size_MHz": 10.9, "highest_NQR_line_MHz": 3.21}, "O3": {"Vzz_1e21_V_per_m2": -17.7, "asymmetry": 0.36, "isotope": "17O", "quadrupole_coupling_size_MHz": 10.9, "highest_NQR_line_MHz": 3.21}, "Br1": {"Vzz_1e21_V_per_m2": 72.6, "asymmetry": 0.1, "Vzz_axis": "towards a neighbouring C", "isotope": "79Br", "quadrupole_coupling_size_MHz": 542, "highest_NQR_line_MHz": 271}, "Br2": {"Vzz_1e21_V_per_m2": 72.8, "asymmetry": 0.13, "Vzz_axis": "towards a neighbouring C", "isotope": "79Br", "quadrupole_coupling_size_MHz": 543, "highest_NQR_line_MHz": 272}}}, "structure": {"cell": {"a": 8.077, "b": 8.312, "c": 8.962, "alpha": 95.34, "beta": 104.42, "gamma": 108.07}, "sites": [["C", "1a", 0, 0, 0], ["C", "1a", -0.0031, 0.6176, 0.8318], ["C", "1a", 0.0565, 0.5762, 0.1155], ["C", "1a", 0.0794, 0.6964, 0.7049], ["C", "1a", 0.1121, 0.9496, 0.2584], ["C", "1a", 0.1158, 0.9383, 0.1029], ["C", "1a", 0.1411, 0.6542, 0.9912], ["C", "1a", 0.1858, 0.8859, 0.7629], ["C", "1a", 0.1859, 0.4592, 0.3584], ["C", "1a", 0.1891, 0.5154, 0.2177], ["C", "1a", 0.239, 0.8553, 0.0511], ["C", "1a", 0.2968, 0.5814, 1.0018], ["C", "1a", 0.3178, 0.9363, 0.925], ["C", "1a", 0.3287, 0.408, 0.4327], ["C", "1a", 0.3301, 0.5196, 0.1523], ["C", "1a", 0.4702, 0.413, 0.3674], ["C", "1a", 0.4735, 0.4687, 0.2262], ["C", "1a", 0.5871, 0.2024, 0.7082], ["C", "1a", 0.6633, 0.0868, 0.6589], ["C", "1a", 0.6989, 0.3734, 0.7667], ["C", "1a", 0.8461, 0.1376, 0.667], ["C", "1a", 0.8747, 0.068, 0.2016], ["C", "1a", 0.8792, 0.0655, 0.0481], ["C", "1a", 0.8833, 0.4291, 0.775], ["C", "1a", 0.9367, 0.6633, 0.548], ["C", "1a", 0.9555, 0.3087, 0.7252], ["C", "1a", 0.9914, 0.0129, 0.3087], ["H", "1a", -0.0086, 0.0194, 0.4297], ["H", "1a", 0.0027, 1.0002, 0.88], ["H", "1a", 0.0982, 0.3472, 0.7298], ["H", "1a", 0.0744, 0.4541, 0.4065], ["H", "1a", 0.1825, 0.6393, 0.6932], ["H", "1a", 0.2045, 0.9072, 0.3425], ["H", "1a", 0.3312, 0.3628, 0.5426], ["H", "1a", 0.3537, 0.8733, 0.1544], ["H", "1a", 0.3724, 0.0764, 0.9585], ["H", "1a", 0.4303, 0.8919, 0.9165], ["H", "1a", 0.444, 0.1608, 0.7017], ["H", "1a", 0.5792, 0.373, 0.4303], ["H", "1a", 0.5842, 0.4742, 0.1763], ["H", "1a", 0.641, 0.4648, 0.8071], ["H", "1a", 0.7913, 0.1144, 0.9672], ["H", "1a", 0.8303, 0.7148, 0.5593], ["H", "1a", 0.8719, 0.5256, 0.5018], ["H", "1a", 0.9028, 0.6825, 0.8518], ["H", "1a", 0.9035, 0.0457, 0.6285], ["H", "1a", 0.997, 0.7233, 0.4621], ["O", "1a", 0.1689, 0.993, 0.6814], ["O", "1a", 0.3799, 0.5786, 0.9064], ["O", "1a", 0.9069, 0.5664, 0.1254], ["Br", "1a", 0.5164, 0.8512, 0.5778], ["Br", "1a", 0.7075, 0.1555, 0.2666]], "relaxed_in": "r²SCAN+rVV10", "starting_structure": "a measured one from the Crystallography Open Database"}, "ground_state": {"method": "r²SCAN+rVV10", "program": "dft", "energy_above_hull_meV_per_atom": 210, "magnetic_order": "none"}, "notes_on_the_results": {"notes": ["By Löwdin's projections, Br1's p orbital along the axis of Vzz holds 1.21 electrons, and the two across it 1.94 each on average; Br2's p orbital along the axis of Vzz holds 1.21 electrons, and the two across it 1.94 each on average. These counts move charge from anions to cations, so they compare only between sites with like neighbours, and to about 0.03 electron. In our tests such counts followed large changes of a gradient, but not always those of about 10%.", "Where the asymmetry is near 1, Vzz's sign and axis say little.", "The remaining notes are on the crystal's structure and ground state.", "Its volume ends 6% smaller than in the measured structure from which it began. The calculation leaves out thermal and zero-point expansion."]}, "run_times": {"this_property": ["r²SCAN+rVV10 single point with electric field gradients (52 atoms, 96 k-points): 99 s on 16 vCPUs (Intel Xeon).", "r²SCAN+rVV10 single point (52 atoms, 96 k-points): 85 s on 16 vCPUs (Intel Xeon).", "Together these used 49 vCPU-minutes."]}}